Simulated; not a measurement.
{"step": "Mo(C6H6)2* → Mo(cyclo[CCHCHCHCHCH])(C6H6)* + H*", "covered_by": "CO*, 11 in the cell, or 6.6 a nm²", "abbreviations": {"C6H6": "benzene, C6H6"}, "face": "Mo(321)", "about": "Part of a network of reactions for the thermal atomic layer deposition of Mo on itself. The slab was cut from the crystal at rev-vdW-DF2's lattice (a = 3.149 Å), and is 8.2 Å thick, with its lowest 45% of atoms held. It has narrow (110) terraces, between close-packed steps. In rev-vdW-DF2's tests of this slab with Cl, CO and an adatom, a finer k-mesh than the energies' moved an energy of adsorption by up to 0.02 eV (0.9%), a wider cell (where the site was the same) by 0.010 eV (0.5%), and more held layers by 0.007 eV (0.4%), where the percentages are of those energies' mean size.", "method": "Plane-wave PAW DFT in our DFT code. rev-vdW-DF2 made the structures and vibrations, from starts that learned potentials proposed, and r²SCAN+rVV10, optB88-vdW and RPBE are single points on those structures. optB88-vdW is close kin to rev-vdW-DF2, so their agreement shows little. RPBE has no dispersion, so it binds large fragments too weakly, to the slab and to each other. A star marks what is adsorbed. Energies are electronic, with no zero-point energy unless they say so. PET-MAD ran with D3 dispersion. The slab is Mo99, with its lowest 45 atoms held, in a cell of 1.67 nm² by 25 Å, with a dipole correction. Its k-mesh is 2×2 shifted for structures and 2×2 shifted for energies, which are extrapolated from a Gaussian smearing of 0.2 eV. Each energy had a search for lower electronic states. rev-vdW-DF2's also tested for a magnet, and the other methods have spin only where it found one. In a bond or a structure the slab's atoms are marked (s) and the layer's (l), and z is from the slab's highest atom under the layer alone. Atoms count as bonded within 1.22 times the sum of their covalent radii plus 0.1 Å, and hollows of different stacking aren't told apart. Wavenumbers are with the slab held still, so by the reduced mass the stretch of a bond to one of its atoms is too low, by up to about half where that atom is much the lighter. The layer is held still too, so the stretch of a heavy atom's bond to one of its light atoms can be several times too low. The layer's copies are spectators, and whatever the equation names is added to them. Every structure has that same count, which stay whole on the slab but are arranged anew, and its energy is taken against the layer alone, as its own search arranged it, which needn't be the lowest way. What is added can squeeze the spectators into the rest of a small cell, which can cost more than on a wide face at this coverage. Only a metal atom that is added, bare or in a complex, may bond to spectators, and not if one of its ligands is their like. Any other bond to one counts as another species, and so as another step. Whether such a layer would form, or last at a process's temperature, isn't tested here. Each reactant and product is at its lowest found, in a cell of its own with the whole layer. But Mo(C6H6)2* was sought by landing the free molecule, so a lower form may lie behind a barrier. A path may pass through such a form, and the values still count from the given one.", "the_layer_alone_in_rev-vdW-DF2": {"copies_by_their_bonds": {"C to 4 Mo; O to 1 Mo": 5, "C to 3 Mo; O to 2 Mo": 4, "C to 2 Mo; O to 1 Mo": 1, "C to 3 Mo; O to 1 Mo": 1}}, "search": "The learned potential PET-MAD began 18 scans and 40 guesses with the bonds half made, tried tops in 112 further arrangements of the spectators, and refined the lowest. A further search put DFT's top on the clean face among the spectators. DFT tried only the lowest few paths, and a lower one may exist. Moves between sites, of the spectators too, are taken to be faster than the step.", "known_errors": ["Against 15 barriers of small molecules on Ru, Rh, Ir and NiAl, derived from measurements (three are those of functionals that match molecular beams, one of them RPBE), the mean absolute error was 0.41 eV (46% of the mean size) in rev-vdW-DF2, 0.50 (55%) in r²SCAN+rVV10, 0.35 (39%) in optB88-vdW and 0.16 (18%) in RPBE. On average rev-vdW-DF2 put the 7 from the gas 0.56 eV (77%) too low, the 5 splittings on the surface 0.29 eV (31%) too low and the 3 recombinations 0.28 eV (22%) too high. In rev-vdW-DF2, 29 differences between them of over 0.2 eV (0.87 on average) were 58% off, and 86% had the right sign. So rev-vdW-DF2 missed our pass mark (0.2 eV and 25%, with differences under 50% off and 85% right in sign). RPBE met it. Trends between faces are barely tested. No measured case had a halogen, a precursor or a large ligand, or was on Mo or a silicide.", "In all 26 whole reactions that were checked against tabulated enthalpies (of metal halides, carbonyls and RuO₄), all four methods put the way from the gaseous precursor to the film too far uphill, by a mean 1.6 to 1.9 eV a molecule (47% to 57% of the mean size). Their spread doesn't show this error, and how it's shared among the steps is unknown.", "That check is of clean faces. Among spectators only two values were checked, water's binding among O on Ru and CO's barrier to burning among O on Rh (with 0.44 of a layer, against the measured 0.5), and the mean absolute error was 0.18 eV (20% of the mean size) in rev-vdW-DF2, 0.33 (37%) in r²SCAN+rVV10, 0.18 (21%) in optB88-vdW and 0.27 (30%) in RPBE. These are too few for a pass.", "A lower arrangement may exist. A fragment that is no step's reactant has seldom had such a start.", "Of 161 random states and tops on covered faces, a search twice as long from another seed found one lower by over 0.1 eV for 29 (18%), by 1.12 eV at most, and only a higher one for 25. It found one for 1 of the 2 that had none.", "In 14 random cases with no spin in the narrower cells, VASP's r²SCAN+rVV10 gave the saddles' heights over their two ends within 0.008 eV of this program's on average (1.0% of their mean size), and 0.04 eV at worst."], "outcome": "The top is a saddle that was converged on DFT's forces, with a negative curvature along its mode. DFT relaxations from its two sides gave the structures before and after it. Those could stop at 0.05 eV/Å, so either may be a shelf and no true minimum.", "top_above_the_reactants_eV": {"covered": {"rev-vdW-DF2": 0.75, "r²SCAN+rVV10": 0.82, "optB88-vdW": 0.85, "RPBE": 0.76, "range": "0.10 eV, 13% of their mean size (0.10 eV without RPBE)"}}, "top_above_the_free_molecule_eV": {"covered": {"rev-vdW-DF2": -2.89, "r²SCAN+rVV10": -2.99, "optB88-vdW": -2.52, "RPBE": 0.96, "range": "3.95 eV, 169% of their mean size (0.47 eV without RPBE)", "signs": "differ, but only by RPBE's"}, "clean": {"rev-vdW-DF2": -4.95, "r²SCAN+rVV10": -5.55, "optB88-vdW": -4.52, "RPBE": -1.94}}, "rise_of_the_top_from_the_clean_face_eV": {"rev-vdW-DF2": 2.06, "r²SCAN+rVV10": 2.56, "optB88-vdW": 2.0, "RPBE": 2.9, "range": "0.90 eV, 38% of their mean size (0.56 eV without RPBE)", "signs": "agree"}, "entrance": "PET-MAD pressed the molecule through the layer onto the slab and lifted it off in several ways, and DFT relaxed only the highest point of the lowest one or two, with the height of its centre held and springs that keep its bonds from stretching far, which can raise it. A point whose layer then moved by over 0.8 Å is passed over, so the easiest way in may be lower. It lay 4.5 Å from the slab, and at -0.89 eV against the free molecule in rev-vdW-DF2. So no clear barrier over the gas was seen, but the potential may hide one further in.", "rates": {"about": "By transition-state theory, at kT/h over the highest in free energy of the top and the two sides, with no tunnelling, diffusion or count of equivalent paths. Where two fragments meet, a constant is per site, and is to be multiplied by both coverages. The adsorbate's atoms vibrate harmonically on a rigid slab, with imaginary modes and those under 50 cm⁻¹ raised to that, which understates the entropy of what is loosely bound. They leave out the layer's own vibrations and the entropy of its arrangements. The products apart have no energy here, so no rise to them is counted.", "°C": [200, 300, 400], "forward": {"rev-vdW-DF2_zero_point_change_to_the_top_eV": -0.14, "rev-vdW-DF2_prefactor_over_the_top_at_300_°C_per_s": "1.8e+13", "log10_rate_constant_per_s": {"rev-vdW-DF2": [6.7, 7.9, 8.8], "r²SCAN+rVV10": [5.9, 7.3, 8.2], "optB88-vdW": [5.6, 7.0, 8.0], "RPBE": [6.6, 7.8, 8.7], "range": [1.1, 0.9, 0.8], "range_without_RPBE": [1.1, 0.9, 0.8]}}, "from_the_gas": {"about": "Of an ideal gas that is trapped at every collision, and then either leaves or takes this step, on 15 sites a nm². It assumes a free way to where the path begins, which may be a ready hole in the layer, so the real chance may be orders of magnitude lower.", "collisions_per_site_and_s_at_10_Pa": [5100.0, 4600.0, 4300.0], "log10_chance_per_collision_if_the_way_in_is_free": {"rev-vdW-DF2": [0.0, 0.0, 0.0], "r²SCAN+rVV10": [0.0, 0.0, 0.0], "optB88-vdW": [0.0, 0.0, 0.0], "RPBE": [-13.8, -12.2, -11.0], "range": [13.8, 12.2, 11.0], "range_without_RPBE": [0.0, 0.0, 0.0]}}}, "in_rev-vdW-DF2": {"apart": {"Mo(C6H6)2*": "Mo to 6 Mo; C to 2 Mo (×2); C to 1 Mo (×7); C to 3 Mo"}, "along_the_path": {"before": {"eV_against_the_top_on_the_structures_mesh": -0.51, "parting_C24–H25_Å": 1.1, "bonded": "Mo to 6 Mo; C to 1 Mo (×6); C to 2 Mo (×3); C to 3 Mo"}, "top": {"eV_against_the_top_on_the_structures_mesh": 0.0, "parting_C24–H25_Å": 1.45, "bonded": "Mo to 6 Mo; C to 1 Mo (×6); C to 2 Mo (×2); C to 3 Mo (×2); H to 1 Mo"}, "after": {"eV_against_the_top_on_the_structures_mesh": -0.51, "parting_C24–H25_Å": 2.24, "bonded": "Mo to 6 Mo; C to 1 Mo (×5); C to 2 Mo (×3); H to 1 Mo; C to 3 Mo; H to 2 Mo"}}, "at_the_top": {"bonds_to_the_slab_Å": {"Mo1–Mo(s)": [2.55, 2.64, 2.95, 3.06, 3.09, 3.22], "C2–Mo(s)": [2.5], "C4–Mo(s)": [2.44], "C6–Mo(s)": [2.25], "C8–Mo(s)": [2.59, 2.64], "C10–Mo(s)": [2.43, 2.46], "C12–Mo(s)": [2.18], "C14–Mo(s)": [2.57], "C20–Mo(s)": [2.52], "C22–Mo(s)": [2.27, 2.5, 2.61], "C24–Mo(s)": [2.1, 2.31, 2.68], "H25–Mo(s)": [1.85]}, "own_bonds_Å": {"Mo1–C2": 2.52, "Mo1–C4": 2.45, "C2–C4": 1.47, "C4–C6": 1.44, "C6–C8": 1.42, "C8–C10": 1.47, "C2–C12": 1.44, "C10–C12": 1.45, "Mo1–C14": 2.5, "Mo1–C16": 2.34, "C14–C16": 1.42, "Mo1–C18": 2.37, "C16–C18": 1.4, "Mo1–C20": 2.6, "C18–C20": 1.43, "C20–C22": 1.5, "C14–C24": 1.46, "C22–C24": 1.5}, "bader_charge_e": -1.27, "bader_charges_e": {"Mo1": 0.6, "C2": -0.2, "C4": -0.23, "C6": -0.18, "C8": -0.2, "C10": -0.24, "C12": -0.19, "C14": -0.19, "C16": -0.11, "C18": -0.11, "C20": -0.19, "C22": -0.35, "C24": -0.46}, "work_function_eV": {"the_layer_alone": 5.54, "with_it": 4.72}, "wavenumbers_cm-1": "998i 80 115 118 143 152 159 171 185 197 238 254 257 282 321 341 356 391 452 486 529 540 557 561 602 612 724 749 770 775 799 823 829 862 864 866 871 882 902 923 924 945 961 979 1024 1030 1074 1091 1098 1127 1133 1148 1167 1287 1292 1304 1317 1359 1362 1367 1395 1404 1459 1516 2816 3049 3073 3082 3082 3088 3093 3096 3108 3111 3173", "to_the_nearest_spectators_Å": ["H9–O(l) 2.15", "H11–O(l) 2.22", "H7–O(l) 2.22"], "structure_Å": "Mo1 0.00 0.00 0.73; C2 0.05 -2.01 2.26; H3 -0.71 -1.66 2.94; C4 1.37 -1.35 2.25; H5 1.56 -0.53 2.94; C6 2.53 -2.17 1.97; H7 3.49 -1.86 2.38; C8 2.39 -3.48 1.45; H9 3.26 -4.13 1.52; C10 1.07 -4.13 1.42; H11 1.04 -5.21 1.57; C12 -0.05 -3.42 2.00; H13 -0.83 -4.00 2.50; C14 -0.07 2.34 1.62; H15 0.82 2.96 1.64; C16 -0.17 1.35 2.63; H17 0.61 1.25 3.39; C18 -1.32 0.55 2.63; H19 -1.51 -0.17 3.42; C20 -2.33 0.74 1.63; H21 -3.17 0.06 1.71; C22 -2.60 2.16 1.23; H23 -3.35 2.66 1.89; C24 -1.29 2.88 1.03; H25 -0.97 4.29 1.17; Mo(s) 1.86 0.94 -1.71; Mo(s) -0.42 -0.46 -1.74; Mo(s) -2.32 1.25 -0.84; Mo(s) -0.10 2.60 -0.93; Mo(s) -0.38 -2.81 -0.07; Mo(s) 2.12 -1.35 -0.08; Mo(s) 1.69 -4.24 -0.93; Mo(s) -4.58 2.78 -0.17; Mo(s) -2.21 4.32 -0.20; O(l) 5.12 -5.09 1.04; O(l) -0.22 -6.89 0.86; O(l) 5.18 -0.48 1.93"}}, "notes": ["The two faces' tops are bound in unlike ways, so their difference includes a change of path.", "In RPBE the reactant lies above the free molecule at this structure, so barriers and rates from that state mean little there."], "doubts": ["Some of these results are doubtful; see the notes after them."], "notes_on_the_results": {"doubts": ["Mo(C6H6)2* is 0.24 eV higher in rev-vdW-DF2 in the lowest pose found with no bond past the usual limit.", "Mo(C6H6)2* on the clean face has a ring that lies on the slab, and holds its Mo by only one carbon, so it's well on the way to splitting."]}, "run_times": ["a search for a fragment's layers with the learned potential PET-MAD (161 atoms): 7,889 s on 16 vCPUs (Intel Xeon).", "anneals by molecular dynamics, and relaxations with a learned potential, and not DFT (121 atoms): 131 s on one shared H100.", "relaxations with a learned potential, and not DFT (121 atoms): 2 s on one shared H100.", "rev-vdW-DF2 relaxation of a slab in our DFT code, 4 runs (121 atoms): 196 to 628 s each on 16 vCPUs (AMD EPYC, Intel Xeon).", "rev-vdW-DF2 single point on a slab in our DFT code, with a search for lower electronic states, 3 runs (121 to 146 atoms): 66 to 686 s each on 16 vCPUs (AMD EPYC, Intel Xeon).", "a search for a fragment's poses with the learned potential PET-MAD (124 atoms): 1,890 s on 16 vCPUs (AMD EPYC).", "a search for a step's saddles with the learned potential PET-MAD, 3 runs (124 to 146 atoms): 852 to 1,866 s each on 16 vCPUs (AMD EPYC, Intel Xeon).", "a search for a fragment's poses among spectators with the learned potential PET-MAD (146 atoms): 2,430 s on 16 vCPUs (Intel Xeon).", "rev-vdW-DF2 search for a saddle and its ends in our DFT code, with the learned potential PET-MAD choosing the steps, 3 runs (146 atoms): 1,469 to 8,933 s each on 16 vCPUs (AMD EPYC, Intel Xeon).", "r²SCAN+rVV10 single point on a slab in our DFT code, with a search for lower electronic states, 2 runs (121 to 146 atoms): 270 to 275 s each on 16 vCPUs (AMD EPYC).", "optB88-vdW single point on a slab in our DFT code, with a search for lower electronic states, 2 runs (121 to 146 atoms): 76 to 208 s each on 16 vCPUs (AMD EPYC, Intel Xeon).", "RPBE single point on a slab in our DFT code, with a search for lower electronic states, 2 runs (121 to 146 atoms): 57 to 61 s each on 16 vCPUs (AMD EPYC).", "rev-vdW-DF2 force constants of an adsorbate by finite differences in our DFT code, 5 runs (146 atoms): 1,033 to 4,473 s each on 16 vCPUs (AMD EPYC, Intel Xeon)."]}